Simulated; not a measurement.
{"series": "Hf0.5Zr0.5O2 with n Ti on cation sites, in a cell of 32 formula units, as a (111) film at -2% strain", "what_changes": "the number n", "about": "These values are gathered from the members' own records, and the series may have further members that aren't given here. A pair of members is compared in the methods that have both. The methods disagree on it if two put it in opposite orders, each by more than any stated margin, and it's otherwise too close to tell if one is within that margin. Signs are counted likewise. A percentage is null where the mean size is within the margin. Agreement between methods doesn't show that they're right.", "quantities": [{"quantity": "the monoclinic (P2₁/c) phase's energy over that of the polar phase in the film's named orientation, in meV per formula unit"}, {"quantity": "the tetragonal (P4₂/nmc) phase's energy over that of the polar phase in the film's named orientation, in meV per formula unit"}, {"quantity": "the best-oriented polar phase's energy over that of the polar phase in the film's named orientation, in meV per formula unit"}, {"quantity": "the polar phase's gap, in eV", "methods_and_checks": ["DFT, from structures that the learned potential PET-MAD proposed. Each semilocal functional has its own relaxations, and any other method is a single point on those of r²SCAN+rVV10. A film is a bulk cell, strained from its own composition's stress-free polar phase. The gap counts a defect's level. The nearest checks against measurements follow. The HSE06 gap, against a film of Hf0.5Zr0.5O2: 6% too high on 1 value (mark 10%). This met our marks."], "agreement": {"margin": 0.03, "all methods": {"on_each_pair's_order": {"agree": 3, "disagree": 0}}, "r²SCAN against r²SCAN+rVV10": {"on_each_pair's_order": {"agree": 3, "disagree": 0}, "mean_difference": -0.02, "mean_absolute_difference_as_percent_of_the_mean_size": 0.5}, "PBEsol against r²SCAN+rVV10": {"on_each_pair's_order": {"agree": 3, "disagree": 0}, "mean_difference": -0.453, "mean_absolute_difference_as_percent_of_the_mean_size": 11.8}, "LDA against r²SCAN+rVV10": {"on_each_pair's_order": {"agree": 3, "disagree": 0}, "mean_difference": -0.427, "mean_absolute_difference_as_percent_of_the_mean_size": 11.1}, "HSE06 against r²SCAN+rVV10": {"on_each_pair's_order": {"agree": 3, "disagree": 0}, "mean_difference": 1.23, "mean_absolute_difference_as_percent_of_the_mean_size": 32.1}}}, {"quantity": "the barrier to uniform reversal by the tetragonal structure, in meV per formula unit"}, {"quantity": "the barrier to uniform reversal across the cation planes, in meV per formula unit"}, {"quantity": "the barrier on the lowest free path found, in meV per formula unit"}, {"quantity": "the polarisation that reverses by the tetragonal structure, in μC/cm²", "methods_and_checks": ["DFT, from structures that the learned potential PET-MAD proposed. Each semilocal functional has its own relaxations, and any other method is a single point on those of r²SCAN+rVV10. A film is a bulk cell, strained from its own composition's stress-free polar phase. The nearest checks against measurements follow, for r²SCAN+rVV10. The polarisation by the tetragonal route, against spontaneous ones inferred from Y-doped HfO2 films: 12% off on 3 values (mark 20%). This met our marks. That polarisation, against √3 times the remanent one of (111) HfO2 films with Ce, Y or Zr: 2.1 times as large on 5 values (mark 20%); the changes are 46% off; 2 of 2 go the right way. This missed our marks. A remanent value counts only the part of a film that is polar and switches."], "agreement": {"all methods": {"on_each_pair's_order": {"agree": 0, "disagree": 2, "too_close_to_tell": 1}}, "r²SCAN against r²SCAN+rVV10": {"on_each_pair's_order": {"agree": 0, "disagree": 1, "too_close_to_tell": 2}, "mean_difference": -2.7, "mean_absolute_difference_as_percent_of_the_mean_size": 4.6}, "PBEsol against r²SCAN+rVV10": {"on_each_pair's_order": {"agree": 2, "disagree": 0, "too_close_to_tell": 1}, "mean_difference": 0.533, "mean_absolute_difference_as_percent_of_the_mean_size": 0.9}, "LDA against r²SCAN+rVV10": {"on_each_pair's_order": {"agree": 2, "disagree": 0, "too_close_to_tell": 1}, "mean_difference": 3.1, "mean_absolute_difference_as_percent_of_the_mean_size": 5.3}}}, {"quantity": "the polarisation that reverses across the cation planes, in μC/cm²", "methods_and_checks": ["DFT, from structures that the learned potential PET-MAD proposed. Each semilocal functional has its own relaxations, and any other method is a single point on those of r²SCAN+rVV10. A film is a bulk cell, strained from its own composition's stress-free polar phase. The nearest checks against measurements follow, for r²SCAN+rVV10. The polarisation by the tetragonal route, against spontaneous ones inferred from Y-doped HfO2 films: 12% off on 3 values (mark 20%). This met our marks. That polarisation, against √3 times the remanent one of (111) HfO2 films with Ce, Y or Zr: 2.1 times as large on 5 values (mark 20%); the changes are 46% off; 2 of 2 go the right way. This missed our marks. A remanent value counts only the part of a film that is polar and switches."], "agreement": {"all methods": {"on_each_pair's_order": {"agree": 0, "disagree": 0, "too_close_to_tell": 3}}, "r²SCAN against r²SCAN+rVV10": {"on_each_pair's_order": {"agree": 2, "disagree": 0, "too_close_to_tell": 1}, "mean_difference": 1.87, "mean_absolute_difference_as_percent_of_the_mean_size": 2.8}, "PBEsol against r²SCAN+rVV10": {"on_each_pair's_order": {"agree": 2, "disagree": 0, "too_close_to_tell": 1}, "mean_difference": -0.2}, "LDA against r²SCAN+rVV10": {"on_each_pair's_order": {"agree": 0, "disagree": 0, "too_close_to_tell": 3}, "mean_difference": -0.7, "mean_absolute_difference_as_percent_of_the_mean_size": 1.1}}}]}